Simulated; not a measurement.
{"formula": "Sr2Ag3InAl4", "space_group": "P-4m2", "property": "electric field gradients and quadrupole couplings", "method": {"name": "r²SCAN", "program": "dft", "known_error": "In our tests on 74 crystals, 83 quadrupole couplings of various elements lay typically 10% from the measured ones, and within 25% four times in five, though small ones can be far off."}, "notes": ["The gradients are for atoms at rest. Vzz is the tensor's principal value of largest size. A coupling is the size of eQVzz/h, for the isotope's tabulated quadrupole moment Q (Stone, IAEA, INDC(NDS)-0833, 2021). A site's number counts its element's sites in the structure's order.", "Spin–orbit coupling is left out, which can move the gradients at and beside In. In our tests it moved some heavy elements' by next to nothing, and Bi's in Bi₂Se₃ by over half."], "caution": "Some of these results are doubtful; see the notes after them.", "values": {"sites": {"Sr": {"Vzz_1e21_V_per_m2": 2.69, "asymmetry": 0.38, "isotope": "87Sr", "quadrupole_coupling_size_MHz": 19.9, "highest_NQR_line_MHz": 3.27}, "Ag1": {"Vzz_1e21_V_per_m2": -2.35, "asymmetry": 0.0}, "Ag2": {"Vzz_1e21_V_per_m2": -1.02, "asymmetry": 0.68}, "In": {"Vzz_1e21_V_per_m2": -6.78, "asymmetry": 0.0, "isotope": "115In", "quadrupole_coupling_size_MHz": 126, "highest_NQR_line_MHz": 21.1}, "Al1": {"Vzz_1e21_V_per_m2": -0.54, "asymmetry": 0.0, "Vzz_axis": "along c", "isotope": "27Al", "quadrupole_coupling_size_MHz": 1.92, "highest_NQR_line_MHz": 0.576}, "Al2": {"Vzz_1e21_V_per_m2": -0.43, "asymmetry": 0.0, "Vzz_axis": "along c", "isotope": "27Al", "quadrupole_coupling_size_MHz": 1.53, "highest_NQR_line_MHz": 0.458}, "Al3": {"Vzz_1e21_V_per_m2": 0.49, "asymmetry": 0.15, "Vzz_axis": "at right angles to c", "isotope": "27Al", "quadrupole_coupling_size_MHz": 1.74, "highest_NQR_line_MHz": 0.518}}}, "structure": {"cell": {"a": 4.479, "c": 11.254}, "sites": [["Sr", "2g", 0, 0.5, 0.255], ["Ag", "1a", 0, 0, 0], ["Ag", "2g", 0, 0.5, 0.6264], ["In", "1b", 0.5, 0.5, 0], ["Al", "1c", 0.5, 0.5, 0.5], ["Al", "1d", 0, 0, 0.5], ["Al", "2g", 0, 0.5, 0.8573]], "relaxed_in": "r²SCAN", "starting_structure": "a calculated one from the Alexandria database"}, "ground_state": {"method": "r²SCAN", "program": "dft", "energy_above_hull_meV_per_atom": 64, "magnetic_order": "none"}, "notes_on_the_results": {"notes": ["At Al1, a coarser mesh of k-points changes the gradient by 8%.", "At Al2, a coarser mesh of k-points changes the gradient by 12%.", "By Löwdin's projections, Al1's p orbital along the axis of Vzz holds 0.85 electrons, and the two across it 0.76 each on average; Al2's p orbital along the axis of Vzz holds 0.83 electrons, and the two across it 0.76 each on average; Al3's p orbital along the axis of Vzz holds 0.82 electrons, and the two across it 0.76 each on average. These counts move charge from anions to cations, so they compare only between sites with like neighbours, and to about 0.03 electron. In our tests an imbalance of under 0.2 electron followed the gradient poorly.", "At Sr, Ag1, Ag2 and In, a coarser mesh of k-points may change the gradient by up to a quarter, or by 0.04 × 10²¹ V/m² where it is small."]}, "run_times": {"this_property": ["r²SCAN single point with electric field gradients (10 atoms, 1,620 k-points): 18 s on 16 vCPUs (AMD EPYC).", "r²SCAN single point with electric field gradients (10 atoms, 784 k-points): 44 s on 4 vCPUs (AMD EPYC).", "r²SCAN single point (10 atoms, 384 k-points): 32 s on 4 vCPUs (AMD EPYC).", "Together these used 9.9 vCPU-minutes."]}}